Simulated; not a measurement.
{"film": "densified amorphous SiO₂", "guest": "Nb", "method": "Plane-wave PAW DFT in our DFT code, at Γ, in fixed periodic cells with one added atom of the guest. Many starts were proposed by a learned potential, and r²SCAN found every structure here, with a cutoff of 330 eV, coarse grids and a held total spin. Energies are single points at those structures, with a free spin and the program's search for lower electronic states, in r²SCAN, r²SCAN+rVV10 and PBEsol at 570 eV, and in HSE06 and DD-PBE0 at 510 eV. (The cutoffs are smooth, and the program's warnings quote their upper ends, 10% higher.) Another method may prefer another site, spin or path than r²SCAN's. DD-PBE0 is PBE0 with 1/ε∞ of exact exchange, here 0.43. A full shell with a wide gap was tested for a magnetic state only in r²SCAN. There is no spin–orbit coupling, and no thermal or zero-point term. A cell's highest filled and lowest empty Kohn–Sham levels are given where they lie at the guest, shifted for its images, which can put them outside the gap.", "cells": "The film is modelled by 5 periodic cells, with no surface, which were chosen from 12 for a low energy and a wide gap. Each was built from chosen groups, with no dangling bond, by Wooten, Winer and Weaire's bond switching on our own rough springs, at a chosen 2.7 g/cm³, so its chemistry is assumed, and a deposited film has more defects. The learned potential PET-MAD-S 1.6 then relaxed each, with or without a brief anneal, and kept whichever of 40 or more local disturbances lowered it, and r²SCAN+rVV10 relaxed it to zero stress. This record uses 2 of them.", "check_against_measurements": "We found no measured energy of solution or charge level to check these against. Ten ions' bonds in silica, two silicate glasses and As₂Se₃ were a mean of 3.7% from those in X-ray absorption, and mostly too long, which missed our mark of 3%. The measured ions have compensating charges nearby, which these lack, and six are in a glass of another composition.", "known_errors": "Cells scatter by a median 0.14 eV, and in 10 trials another seed's first search moved the stablest energy by a mean of 0.15 eV (each about 6% of a typical one), and at worst by 0.65 eV. In cells four times as large, 9 energies at charge +1 moved by a mean of 0.02 eV (about 1%), 16 at +2 by 0.10 eV (2%), and 10 at higher charges by 0.25 eV (5%), and at worst by 0.53 eV. About a tenth of charged sites have a potential that is centred away from the guest, and can be further off. VASP's r²SCAN, at the same structures, differed from 21 energies of solution by a mean of 0.04 eV (1.5%). A search twice as hard found a site over 0.1 eV lower for 16 of 81 charges, and ended that much higher for 3. Real films have rarer and deeper sites, and other defects, than a few small cells do, and their density may differ.", "film_alone": {"atoms_in_a_cell": {"Si": 40, "O": 80}, "density_g_per_cm3": 2.57, "r²SCAN_permittivity_at_Γ_as_a_median_of_three_cells": {"static": 4.32, "optical": 2.33}, "gap_at_Γ_eV": {"r²SCAN": 6.37, "r²SCAN+rVV10": 6.26, "PBEsol": 5.62, "HSE06": 7.54, "DD-PBE0": 10.23}}, "definitions": "An energy of solution is that of moving one atom from its own crystal (bcc Nb, relaxed in each semilocal method on a dense mesh), or from the vacuum, to the lowest site found in a cell. Any electrons go to or from the middle of that method's gap. A real contact sets another Fermi level, and each eV higher adds the charge × 1 eV, so a negative energy needn't mean that the metal dissolves. A charge is the whole cell's, and needn't be the guest's oxidation state. Its images are corrected by Kumagai and Oba's scheme. Charges from 0 to +3 were tried. A learned potential relaxed over 100 starts in a cell, in its voids and its bonds, and at each charge r²SCAN relaxed the lowest few and some others. The guest replaces no atom, so a slow reaction with the film could end lower. A charge has values only if r²SCAN leaves no loose electron, hole or spin in the film in at least half of the cells, though the film's own bonds may take up or give a pair of electrons. A level under 0 or over the gap lies in a band. Two of the film's atoms count as bonded up to 0.33 Å over their covalent radii's sum, unless both are Si, Ge, B or P and they share two or more N, O or C neighbours. A bond is listed as broken or made only if their distance also changes by over 0.5 Å, and a metal's contacts with metals, Si or Ge aren't listed.", "stablest_charge_at_mid-gap": {"r²SCAN": "+1", "r²SCAN+rVV10": "+1", "PBEsol": "+1", "HSE06": "+2", "DD-PBE0": "+2"}, "its_mean_energy_of_solution_eV": {"from_its_crystal": {"r²SCAN": 2.93, "r²SCAN+rVV10": 2.79, "PBEsol": 3.46}, "from_the_free_atom": {"r²SCAN": -3.49, "r²SCAN+rVV10": -3.97, "PBEsol": -4.24, "HSE06": -3.51, "DD-PBE0": -4.16}}, "references'_moments_μB": {"the_free_atom": 5.0}, "mean_charge_levels_over_the_valence_edge_eV": {"r²SCAN": {"+3/+2": 1.65, "+2/+1": 2.92, "+1/0": 4.11}, "r²SCAN+rVV10": {"+3/+2": 1.65, "+2/+1": 2.92, "+1/0": 4.09}, "PBEsol": {"+3/+2": 1.64, "+2/+1": 2.33, "+1/0": 3.82}, "HSE06": {"+3/+2": 2.47, "+2/+1": 3.85, "+1/0": 4.97}, "DD-PBE0": {"+3/+2": 3.82, "+2/+1": 5.72, "+1/0": 6.54}}, "methods_agree_on": {"the_stablest_charge": false, "the_sign_from_its_crystal": true, "the_sign_from_the_free_atom": true}, "by_charge": {"0": {"mean_from_its_crystal_eV": {"r²SCAN": 3.85, "r²SCAN+rVV10": 3.75, "PBEsol": 4.48}, "mean_from_the_free_atom_eV": {"r²SCAN": -2.57, "r²SCAN+rVV10": -3.01, "PBEsol": -3.23, "HSE06": -2.24, "DD-PBE0": -2.14}, "r²SCAN_lowest_sites": {"cell 1": {"from_its_crystal_eV": 3.79, "film's_bonds_changed": {"broken": {"Si–O": 1}}, "neighbours_Å": "O 1.99, O 2.33, O 2.35, Si 2.50, O 2.58", "guest's_Bader_charge_e": 1.32, "cell's_moment_μB": 3.0, "guest's_Hirshfeld_moment_μB": 2.29, "highest_filled_level": {"over_the_film's_valence_edge_eV": 4.23, "share_on_the_guest": 0.72}, "lowest_empty_level": {"over_the_film's_valence_edge_eV": 6.15, "share_on_the_guest": 0.56}, "atoms_within_3.6_Å_of_the_guest_xyz": "O -0.29 0.24 -1.95; O 1.06 1.82 1.00; O -2.27 0.54 0.35; Si 2.32 -0.90 0.21; O -1.03 -0.51 2.31; O -0.96 2.78 -0.32; Si 0.95 -0.02 -2.93; Si -2.54 -0.29 1.74; Si 0.57 3.11 0.07; Si -2.41 2.14 -0.02; O 2.92 0.00 1.57; Si 2.51 1.52 1.80; O 2.40 -2.47 0.72; O -1.15 -3.30 0.45; O 1.51 -1.55 -2.80"}, "cell 2": {"from_its_crystal_eV": 3.91, "film's_bonds_changed": {"broken": {"Si–O": 1}}, "neighbours_Å": "O 2.00, O 2.25, O 2.34, Si 2.55, O 2.69", "guest's_Bader_charge_e": 1.29, "cell's_moment_μB": 3.0, "guest's_Hirshfeld_moment_μB": 2.3, "highest_filled_level": {"over_the_film's_valence_edge_eV": 4.36, "share_on_the_guest": 0.7}, "lowest_empty_level": {"over_the_film's_valence_edge_eV": 6.16, "share_on_the_guest": 0.5}, "atoms_within_3.6_Å_of_the_guest_xyz": "O 1.33 -0.33 -1.46; O -1.71 0.28 -1.43; O -2.12 0.25 0.98; Si 0.44 2.43 0.64; O 1.50 -1.52 1.63; Si -3.02 0.40 -0.39; Si -1.71 0.22 2.59; O -0.54 -0.77 3.10; O -1.13 3.06 0.91; Si 2.61 0.29 -2.15; Si -1.50 0.18 -3.06; Si 0.97 -1.31 3.19"}}}, "+1": {"mean_from_its_crystal_eV": {"r²SCAN": 2.93, "r²SCAN+rVV10": 2.79, "PBEsol": 3.46}, "mean_from_the_free_atom_eV": {"r²SCAN": -3.49, "r²SCAN+rVV10": -3.97, "PBEsol": -4.24, "HSE06": -3.44, "DD-PBE0": -3.56}, "r²SCAN_lowest_sites": {"cell 1": {"from_its_crystal_eV": 2.99, "charge_correction_in_that_eV": 0.39, "film's_bonds_changed": {"broken": {"Si–O": 1}}, "neighbours_Å": "O 1.91, O 2.31, O 2.35, O 2.43, Si 2.64, O 2.73", "guest's_Bader_charge_e": 1.7, "cell's_moment_μB": 2.0, "guest's_Hirshfeld_moment_μB": 1.62, "highest_filled_level": {"over_the_film's_valence_edge_eV": 2.38, "share_on_the_guest": 0.7}, "lowest_empty_level": {"over_the_film's_valence_edge_eV": 4.04, "share_on_the_guest": 0.69}, "atoms_within_3.6_Å_of_the_guest_xyz": "O 0.14 1.13 -1.53; O -1.61 1.50 0.72; O -0.75 -2.08 0.80; O 0.27 -1.95 -1.42; Si 2.56 0.03 0.65; O -0.60 0.34 2.64; Si -2.09 0.73 2.11; Si 0.10 -3.10 -0.22; Si 1.38 1.08 -2.60; Si -2.41 -1.98 0.94; O 2.03 -0.41 -2.53; O 2.76 -1.51 1.17; O -2.85 -1.76 -0.58; O -2.82 -0.66 1.79; Si 1.38 -1.87 -2.66; O 1.52 2.98 1.26"}, "cell 2": {"from_its_crystal_eV": 2.88, "charge_correction_in_that_eV": 0.41, "film's_bonds_changed": {"broken": {"Si–O": 1}}, "neighbours_Å": "O 1.91, O 2.34, O 2.34, O 2.49, O 2.52, Si 2.61", "guest's_Bader_charge_e": 1.67, "cell's_moment_μB": 2.0, "guest's_Hirshfeld_moment_μB": 1.64, "highest_filled_level": {"over_the_film's_valence_edge_eV": 2.46, "share_on_the_guest": 0.7}, "lowest_empty_level": {"over_the_film's_valence_edge_eV": 4.09, "share_on_the_guest": 0.7}, "atoms_within_3.6_Å_of_the_guest_xyz": "O 1.15 -0.02 -1.53; O -1.70 0.39 -1.56; O -2.17 0.41 0.79; O 1.55 -1.39 1.36; O -0.48 -0.53 2.42; Si 0.38 2.52 0.52; Si -1.84 0.38 2.41; Si -3.06 0.54 -0.59; Si 0.96 -1.16 2.90; Si 2.50 0.48 -2.26; O -1.18 3.11 0.77; O 1.15 2.75 1.96; O 0.53 -3.51 0.32; Si -1.55 0.29 -3.21"}}}, "+2": {"mean_from_its_crystal_eV": {"r²SCAN": 3.2, "r²SCAN+rVV10": 3.0, "PBEsol": 3.94}, "mean_from_the_free_atom_eV": {"r²SCAN": -3.22, "r²SCAN+rVV10": -3.76, "PBEsol": -3.76, "HSE06": -3.51, "DD-PBE0": -4.16}, "r²SCAN_lowest_sites": {"cell 1": {"from_its_crystal_eV": 3.41, "charge_correction_in_that_eV": 1.5, "film's_bonds_changed": "none", "neighbours_Å": "O 2.21, O 2.30, O 2.31, O 2.33, O 2.45, O 2.51, O 2.86", "guest's_Bader_charge_e": 1.59, "cell's_moment_μB": 3.0, "guest's_Hirshfeld_moment_μB": 2.45, "highest_filled_level": {"over_the_film's_valence_edge_eV": 1.77, "share_on_the_guest": 0.76}, "lowest_empty_level": {"over_the_film's_valence_edge_eV": 4.16, "share_on_the_guest": 0.71}, "atoms_within_3.6_Å_of_the_guest_xyz": "O -1.00 -0.31 -1.95; O 1.58 1.02 1.32; O -0.37 -2.28 -0.01; O -2.03 0.48 1.04; O 2.34 -0.54 -0.48; O -0.84 2.37 0.00; O 1.00 1.36 -2.31; Si 2.74 -0.16 1.09; Si -1.68 2.07 1.38; Si -0.09 0.48 -3.13; O -0.55 1.99 2.55; Si -1.10 -2.85 1.40; O 1.37 -2.47 -1.94; Si -2.65 -0.72 -2.07; Si 1.08 2.11 2.51; Si 0.04 -3.18 -1.39; O 2.47 -1.42 2.04; Si -3.09 -0.59 1.74"}, "cell 2": {"from_its_crystal_eV": 2.99, "charge_correction_in_that_eV": 1.48, "film's_bonds_changed": "none", "neighbours_Å": "O 2.26, O 2.29, O 2.32, O 2.39, O 2.40, O 2.43", "guest's_Bader_charge_e": 1.59, "cell's_moment_μB": 3.0, "guest's_Hirshfeld_moment_μB": 2.52, "highest_filled_level": {"over_the_film's_valence_edge_eV": 1.39, "share_on_the_guest": 0.78}, "lowest_empty_level": {"over_the_film's_valence_edge_eV": 4.15, "share_on_the_guest": 0.7}, "atoms_within_3.6_Å_of_the_guest_xyz": "O -2.10 0.10 -0.82; O -0.15 0.14 2.29; O -1.43 -1.72 0.63; O 0.62 0.13 -2.30; O 0.56 2.19 -0.81; O 2.08 -0.33 1.22; Si 1.45 0.31 2.59; Si -2.80 -1.27 -0.20; Si 1.20 1.71 -2.28; O -2.40 1.40 2.04; O 3.25 -0.62 -1.02; Si 0.27 -1.25 -3.22; Si -2.83 1.42 -1.55; O -0.77 3.24 1.22; Si -1.43 0.76 3.17; O 0.72 -2.57 -2.40"}}}, "+3": {"mean_from_its_crystal_eV": {"r²SCAN": 4.74, "r²SCAN+rVV10": 4.49, "PBEsol": 5.11}, "mean_from_the_free_atom_eV": {"r²SCAN": -1.68, "r²SCAN+rVV10": -2.27, "PBEsol": -2.59, "HSE06": -2.21, "DD-PBE0": -2.87}, "r²SCAN_lowest_sites": {"cell 1": {"from_its_crystal_eV": 5.12, "charge_correction_in_that_eV": 3.35, "film's_bonds_changed": "none", "neighbours_Å": "O 2.13, O 2.25, O 2.27, O 2.27, O 2.32, O 2.34, O 2.42", "guest's_Bader_charge_e": 2.13, "cell's_moment_μB": 2.0, "guest's_Hirshfeld_moment_μB": 1.65, "highest_filled_level": {"over_the_film's_valence_edge_eV": -0.5, "share_on_the_guest": 0.73}, "lowest_empty_level": {"over_the_film's_valence_edge_eV": 1.45, "share_on_the_guest": 0.71}, "atoms_within_3.6_Å_of_the_guest_xyz": "O -1.16 -0.49 -1.73; O 1.47 0.84 1.47; O 0.79 1.05 -1.84; O 2.12 -0.77 -0.24; O -0.88 2.14 0.21; O -1.98 0.23 1.22; O -0.45 -2.36 0.22; Si -0.24 0.30 -2.91; Si 2.65 -0.36 1.31; Si -1.74 1.85 1.61; O -0.62 1.79 2.77; O 1.23 -2.65 -1.76; Si 1.01 1.93 2.72; Si -2.82 -0.92 -1.83; Si 1.94 2.35 -1.76; Si -0.09 -3.33 -1.15; Si 2.63 -2.09 -1.21; O 1.25 3.31 -0.64"}, "cell 2": {"from_its_crystal_eV": 4.36, "charge_correction_in_that_eV": 3.15, "film's_bonds_changed": {"broken": {"Si–O": 2}, "made": {"Si–O": 2}}, "neighbours_Å": "O 1.96, O 2.20, O 2.29, O 2.30, O 2.35, O 2.40", "guest's_Bader_charge_e": 2.09, "cell's_moment_μB": 2.0, "guest's_Hirshfeld_moment_μB": 1.69, "highest_filled_level": {"over_the_film's_valence_edge_eV": 0.38, "share_on_the_guest": 0.74}, "lowest_empty_level": {"over_the_film's_valence_edge_eV": 1.37, "share_on_the_guest": 0.71}, "atoms_within_3.6_Å_of_the_guest_xyz": "O 1.49 -0.69 -1.07; O 0.61 -1.59 1.39; O -1.53 -0.87 -1.47; O -0.58 1.39 -1.74; O -1.81 0.68 1.35; O 1.55 0.62 1.72; O 1.98 1.76 -1.43; O -0.20 -2.96 -0.68; Si -1.75 0.47 -2.48; Si 1.79 -0.91 2.33; Si 2.65 0.28 -1.66; Si 0.26 -3.14 0.85; Si 0.73 2.28 -2.30; Si -1.13 -2.49 -1.91; Si -2.87 -0.52 1.95; Si -1.90 2.30 1.86; O -1.38 3.20 0.64"}}}}, "doubts": ["The cells are too small for a higher charge, which may be stabler."], "run_times": ["the guest's starting places, by geometry alone, 2 runs: 13 to 14 s each on 4 vCPUs (AMD EPYC 9755).", "relaxations with a learned potential, and not DFT, 16 runs (121 atoms): 7 to 24 s each on one shared H100.", "relaxations at each charge, in r²SCAN at the searches' cutoff, in our DFT code, 2 runs (121 atoms): 168 to 195 s each on one H100.", "single points in r²SCAN, then r²SCAN+rVV10, then PBEsol, with the search for lower states, in our DFT code, 10 runs (120 to 121 atoms): 51 to 519 s each on 8 vCPUs (AMD EPYC, AMD EPYC 9755).", "single points in HSE06, then DD-PBE0, with the search for lower states, in our DFT code, 2 runs (120 atoms): 13 to 21 s each on one H200.", "single points in HSE06, then DD-PBE0, with the search for lower states, in our DFT code, 8 runs (121 atoms): 34 to 41 s each on one H100.", "relaxations of the film with the guest taken out, in r²SCAN at the searches' cutoff, in our DFT code, 2 runs (120 atoms): 339 to 374 s each on 4 vCPUs (AMD EPYC 9755).", "single points in r²SCAN, with the search for lower states, in our DFT code (120 atoms): 98 s on 8 vCPUs (AMD EPYC 9755).", "the free atom in r²SCAN, in our DFT code (1 atoms): 62 s on 8 vCPUs (AMD EPYC).", "the free atom in r²SCAN+rVV10, in our DFT code (1 atoms): 88 s on 8 vCPUs (AMD EPYC).", "the free atom in PBEsol, in our DFT code (1 atoms): 135 s on 8 vCPUs (AMD EPYC).", "the free atom in HSE06, in our DFT code (1 atoms): 79 s on 8 vCPUs (AMD EPYC).", "the free atom in DD-PBE0, in our DFT code (1 atoms): 216 s on 8 vCPUs (AMD EPYC 9755).", "the guest's own crystal, relaxed in r²SCAN, in our DFT code (1 atoms): 11 s on 8 vCPUs (AMD EPYC).", "the guest's own crystal, relaxed in r²SCAN+rVV10, in our DFT code (1 atoms): 13 s on 8 vCPUs (AMD EPYC).", "the guest's own crystal, relaxed in PBEsol, in our DFT code (1 atoms): 10 s on 8 vCPUs (AMD EPYC)."]}